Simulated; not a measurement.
{"formula": "Co2CrGe", "space_group": "Fm-3m", "property": "magnetic moments under pressure", "method": {"name": "r²SCAN, from cells of slightly less and more volume with the shape and atoms relaxed, at 0 K", "program": "dft", "known_error": "In our tests of r²SCAN on three strongly magnetic metals, the net moment's fall with pressure was within 12% of the measured one in two of them, but three times too small in YFe₂, and in 29 crystals whose d ln m/d ln V was 1 or more, another meta-GGA found no magnetic order in half, and typically differed by a factor of two in the rest."}, "notes": ["The remaining notes are on the crystal's structure and ground state.", "r²SCAN can give a metal moments that are too large, or that the real one lacks, and can choose the wrong order."], "values": {"log_moment_slope_with_log_volume": 0.25, "hydrostatic_bulk_modulus_GPa": 221}, "structure": {"cell": {"a": 5.688}, "sites": [["Co", "8c", 0.25, 0.25, 0.25], ["Cr", "4a", 0, 0, 0], ["Ge", "4b", 0.5, 0.5, 0.5]], "relaxed_in": "r²SCAN", "starting_structure": "a calculated one from the Open Quantum Materials Database"}, "ground_state": {"method": "r²SCAN", "program": "dft", "energy_above_hull_meV_per_atom": 0, "magnetic_order": "ferromagnetic"}, "notes_on_the_results": {"notes": ["With 2% less and more volume (steps of 0.02 in ln V), and the shape and atoms relaxed, in the same magnetic order, the pressure changes by +4.63 and −4.21 GPa, which is a bulk modulus of 221 GPa.", "The integral of the spin density's size, which is 1.13 μB per atom, changes by −0.49% when squeezed and by +0.52% when stretched, so d ln m/d ln V is 0.25. The net moment changes by −0.001 and +0.002 μB per formula unit."]}, "run_times": {"this_property": ["r²SCAN relaxation in a fixed cell, 3 runs (4 atoms, 17×17×17 k-mesh, spin-polarised, 1 step): 6 to 8 s each on 16 vCPUs, summing to 21 s."]}}